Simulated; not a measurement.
{"formula": "BaNiCuSi", "space_group": "P-3m1", "property": "optical response and colour of a metal", "method": {"name": "r²SCAN", "program": "dft", "known_error": "In our tests on 21 metals, its reflectance near 633 nm missed the measured one by 4 percentage points in the median, but by 19 to 28 in copper, TiN and AuAl₂, and in an earlier test by 38 in VN."}, "notes": ["The spectrum is that of independent particles, without local fields or spin–orbit coupling. The free electrons' damping isn't calculated, but taken as 0.1 eV. The transitions between bands are smeared by 0.1 eV, and their lifetimes, which would smooth peaks and dips, are left out.", "A reflectance is a flat surface's at normal incidence, and the colour is that of its mirror reflection in daylight. They and ε are means over polarisations. The film is free-standing and has that mean ε, and the sunlight is AM1.5G. The sphere is far smaller than the wavelength, and a value for a range is a mean over photon energy.", "r²SCAN puts the filled d bands of Cu too high, so any transitions from them begin too low, in a true metal by some tenths of an eV.", "The lowest plasmon is taken as the first energy at which ε₁ rises through zero with an ε₂ under 2, or under 5 if that zero is sharp. The strongest peak of energy loss can lie far higher. Over 8 eV ε₁ often grazes zero, so the plasmon can be many eV wide, and another zero could have counted. Its energy hasn't been tested against measurement."], "structure": {"cell": {"a": 4.097, "c": 11.258}, "sites": [["Ba", "2d", "1/3", "2/3", 0.2424], ["Ni", "2d", "1/3", "2/3", 0.9692], ["Cu", "2d", "1/3", "2/3", 0.5283], ["Si", "1a", 0, 0, 0], ["Si", "1b", 0, 0, 0.5]], "relaxed_in": "r²SCAN", "starting_structure": "a calculated one from the Open Quantum Materials Database"}, "values": {"unscreened_plasma_energy_of_free_electrons_eV": 4.43, "least_unscreened_plasma_energy_over_polarisations_eV": 1.57, "polarisation_of_plasmon_and_onset": "across c", "lowest_plasmon_eV": 11.15, "interband_onset_eV": null, "reflectance_percent": {"450 nm": 39, "550 nm": 51, "633 nm": 57, "650 nm": 58}, "permittivity_at_633_nm": {"ε1": -4.7, "ε2": 12}, "interband_ε2": {"0.5 eV": 23, "0.75 eV": 17, "1 eV": 21, "1.25 eV": 15, "1.5 eV": 16, "2 eV": 11, "3 eV": 7.1, "5 eV": 5.2}, "plasmonic_quality_−ε1/ε2_at_633_nm": 0.38, "colour_CIELAB": {"L*": 77, "a*": 1, "b*": 12, "C*": 12}, "sunlight_absorbed_by_an_opaque_piece_percent": 45, "daylight_through_a_10_nm_film_percent": 42, "width_of_hyperbolic_range_eV": 0.04, "absorption_of_a_small_sphere_in_water_um2_per_um3": {"400 to 700 nm": 27, "700 to 1350 nm": 5.8}, "mean_interband_ε2_from_800_to_2500_nm": 18}, "ground_state": {"method": "r²SCAN", "program": "dft", "energy_above_hull_meV_per_atom": 36, "magnetic_order": "none"}, "notes_on_the_results": {"notes": ["The free electrons' plasma energy is 4.43 eV (5.3 across c and 1.6 along c). The plasmon is given for light polarised across c, where the crystal conducts best. That polarisation's ε₁ first rises through zero at 3.43 eV, but with an ε₂ of 5.8 that is too damped to count as a plasmon. The lowest zero that is sharp, or has little loss, is the plasmon at 11.15 eV.", "For light polarised across c, the ε₂ of the transitions between bands is already over 1 at 0.3 eV, the lowest energy that is looked at, so no onset is given. A clear window, in which it stays under 1 just above the plasmon, is looked for only where the plasmon lies under 5 eV.", "At 633 nm, by axis, ε is −8.4 + 11i across c and 2.9 + 14i along c. Depending on the polarisation, it reflects 64% across c and 44% along c, a contrast of 19 points by the unrounded values.", "The absorption of a small sphere of it in water has no strong, clear peak between 0.5 and 5 eV, but rises to 74 μm² per μm³ by 5 eV. The sphere's plasmon needs ε₁ near −3.5 and a small ε₂.", "From 0.53 eV to 3.43 eV, ε₁ is negative for one polarisation and positive for another, and that is the widest of several such stretches. But to count as hyperbolic it has to be larger in size than ε₂ in both, and no such range is 0.05 eV wide. Within that stretch it comes nearest at 0.81 eV, where ε is −29 + 26i across c and 8.5 + 7.7i along c."]}, "run_times": {"this_property": ["r²SCAN single point with independent-particle optics (8 atoms, 432 k-points, 120 bands, k·p interpolation between the k-points): 85 s on 4 vCPUs (Intel Xeon)."]}}